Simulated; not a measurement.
{"formula": "Mg3BeAl8O16", "space_group": "P6_3mc", "property": "spin–orbit splittings at the band edges", "method": {"name": "r²SCAN with spin–orbit coupling", "program": "dft", "known_error": "In our tests on 11 semiconductors with no atom heavier than tellurium, r²SCAN's split-off energies were typically 5% under the measured ones (in Carrier and Wei, arXiv:cond-mat/0403409), while its gaps are usually too narrow, and its spin splittings have had only one test against measurement (Sakano et al., arXiv:1205.3005)."}, "notes": ["The bands, and so the gap, were made self-consistent with spin–orbit coupling, with no atom moved.", "The remaining notes are on the crystal's structure and ground state.", "The gap in r²SCAN is typically 20 to 30% too narrow, by our tests."], "structure": {"cell": {"a": 5.662, "c": 18.38}, "sites": [["Mg", "2a", 0, 0, 0], ["Mg", "2b", "1/3", "2/3", 0.0625], ["Mg", "2b", "1/3", "2/3", 0.2504], ["Be", "2b", "1/3", "2/3", 0.7996], ["Al", "2a", 0, 0, 0.2899], ["Al", "2b", "1/3", "2/3", 0.5331], ["Al", "6c", 0.165, 0.835, 0.6597], ["Al", "6c", 0.4981, 0.5019, 0.405], ["O", "2a", 0, 0, 0.1052], ["O", "2b", "1/3", "2/3", 0.354], ["O", "2b", "1/3", "2/3", 0.7145], ["O", "2b", "1/3", "2/3", 0.9558], ["O", "6c", 0.1477, 0.8523, 0.219], ["O", "6c", 0.1786, 0.8214, 0.8432], ["O", "6c", 0.1848, 0.8152, 0.466], ["O", "6c", 0.4823, 0.5177, 0.6]], "relaxed_in": "r²SCAN", "starting_structure": "a calculated one from the Materials Project"}, "values": {"r²SCAN_gap_without_the_coupling_eV": 6.36, "r²SCAN_gap_with_the_coupling_eV": 6.35, "valence_top_at": "Γ", "conduction_bottom_at": "Γ", "valence_spin_splitting_meV": 0, "valence_spin_splitting_coefficient_α_eV_Å": "under 0.05", "conduction_spin_splitting_meV": 0, "conduction_spin_splitting_coefficient_α_eV_Å": "under 0.05"}, "ground_state": {"method": "r²SCAN", "program": "dft", "energy_above_hull_meV_per_atom": 24, "magnetic_order": "none"}, "notes_on_the_results": {"notes": ["Without the coupling, neither edge is a threefold level that lies clear of the other bands, so no split-off energy is given.", "Spins at the valence edge: the band's two branches lie within 1 meV of each other. Near Γ they have no splitting that is linear in k, or one with a coefficient under 0.05 eV Å.", "Spins at the conduction edge: the band's two branches lie within 1 meV of each other. Near Γ they have no splitting that is linear in k, or one with a coefficient under 0.05 eV Å.", "The remaining notes are on the crystal's structure and ground state.", "The crystal lies 24 meV per atom above another structure of this formula, a measured one (COD 9009303) in space group P6_3mc too but with its atoms arranged differently."]}, "run_times": {"this_property": ["r²SCAN+SOC single point with band energies (56 atoms, 32 k-points, with a search for the band edges over many further k-points): 2.2 min on 16 vCPUs (AMD EPYC)."]}}